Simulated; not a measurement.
{"material": "amorphous SiO₂/largely crystalline HfO₂ with an oxide layer of Pm, at 3.6×10¹⁴ cations/cm²", "family": "thinner and thicker dipole layers between amorphous silica and largely crystalline hafnia", "design": {"dopant": "Pm", "codopant": null, "share": 50, "cations": 4}, "added_cations_1e14_per_cm2": {"Pm": 3.63}, "method": "Learned potentials made this structure. NEP89 quenched the two films, and PET-MAD relaxed them, and then, with every mass set to 25 u, melted the middle of the stack at 5000 K, held it at 3200 K for 4.5 ps, cooled it to 1400 K in 9 ps and then to 100 K, and relaxed it. r²SCAN in our DFT code at 500 eV (PAW, Γ point, dipole correction) then relaxed it for up to 12 steps, towards 0.12 eV/Å. Atoms tagged 0 stayed where the potentials put them, and those tagged 2 moved as one body. The undoped stacks' and crystalline oxides' values were calculated beforehand in our DFT code, with the same PAW files. A threshold shift is the vacuum step of a blank, which is the same stack with a layer of HfO₂, less this stack's. The learned potential is poor for open 4f shells, so it melted La in place of Pm, and only the DFT relaxation tells the two apart. There Pm is trivalent, with its 4f electrons held in the core, so their levels are left out of the gap. The blank's layer has as many cations as this one. What HSE06 adds to the blank is taken from a blank with eight. No cell was tested for whether bonds still join the silica to the hafnia.", "check_against_measurements": "At this dose the method failed its check. With La, Al and Y, mean shifts from the blank were 0.165 V off, where predicting no shift gives 0.166, though the three came out in the measured order. From the stack with no layer, which wasn't the check's zero, they were 0.05 V off. The measured values were interpolated or scaled from other doses, and the other elements and quantities are unchecked at this one. No measured shift was compared for Pm.", "limits": "There is no silicon channel, gate metal or fixed charge, and the layer was put at the interface by hand. The potentials have no explicit long-range electrostatics. PET-MAD's energies favour large dipoles more than r²SCAN's do, so it probably exaggerates differences between layers. The slab's free faces can set its gap. The melt's height is fixed by an assumed volume for each oxide, which the added thickness mostly repeats.", "note": "This is one small glass. Its step scatters from glass to glass by 0.6 to 1.2 V, depending on the layer, so only the mean of many is a prediction. A state's shares are as our DFT code divides it among the atoms, and another division would give other shares.", "caution": "Some of these results are doubtful; see the notes after them.", "zero_of_the_shifts": "The blank only adds HfO₂ to HfO₂, which should shift nothing, yet its vacuum step lies 0.21 ± 0.05 V from that of the stack with no layer, for an unknown cause. So the zero of these shifts is unsure by about that much, and those from the blank were mostly more negative than the measured ones.", "threshold_shift_of_all_cells_V": {"mean": -0.421, "standard_error": 0.082, "cells": 128, "mean_from_the_stack_with_no_layer": -0.207}, "r2SCAN": {"vacuum_step_hafnia_less_silica_eV": -2.193, "slab_gap_eV": 3.569, "highest_filled_state_shares": {"O": 0.95, "Si": 0.04, "Hf": 0.0, "Pm": 0.01}, "lowest_empty_state_shares": {"O": 0.39, "Si": 0.0, "Hf": 0.61, "Pm": 0.0}, "threshold_shift_V": 0.921, "largest_force_left_eV_per_angstrom": 0.079, "dopants": {"Pm": {"effective_coordination_number": 5.46, "oxygen_bond_angstrom": 2.37, "share_of_its_oxygens_on_Si": 0.6, "share_of_its_oxygens_on_Hf": 0.64}}, "Si_O_Si_bridges": 41, "oxygens_on_one_Si": 14, "O_O_bonds": 0}, "structure_from_the_learned_potentials": {"cell_angstrom": [10.5, 10.5, 28.0], "elements": "O Si O O O Si Si Si Si O O Si O O O O Si O O O O O O Si O Si O O O O O Si O O O O Si O O Si O O Si O Si Si O O O Si Si Si Si O Si Si O Si O O O Si Si O O O O O O O O O O Hf O O O Hf Hf Hf O O O Hf O O O O Hf Hf Hf Hf O Hf Hf O O O O O Hf Hf O O O Hf Hf Hf O O O O O O O Hf O O O O O O O Hf O O Hf Hf Hf O O Hf O O O O Hf O O O O O O Hf O O O Pm O O O Pm Pm Pm", "tags": "1001110111111100000110001101011101111010101110000101000111010000011100012222111221212111111121221122212122212222111211122112121221112211221122121111111111", "positions_angstrom": [[5.067, 9.284, 12.195], [4.524, 10.298, 5.889], [1.972, 4.996, 6.435], [3.312, 10.211, 10.012], [4.089, 6.325, 10.222], [4.186, 4.066, 15.111], [3.104, 3.962, 7.005], [9.411, 1.484, 14.923], [6.204, 9.4, 11.041], [0.908, 8.552, 10.302], [7.273, 8.154, 11.345], [1.99, 7.572, 13.836], [3.192, 3.725, 13.819], [7.43, 2.743, 10.259], [4.598, 0.019, 7.527], [3.506, 0.895, 5.226], [0.924, 6.164, 6.9], [7.426, 4.479, 6.282], [9.435, 8.549, 8.599], [10.275, 4.442, 12.417], [9.338, 1.952, 11.807], [1.912, 10.171, 6.831], [0.801, 6.593, 8.47], [9.848, 1.529, 6.233], [1.735, 7.423, 15.383], [7.199, 6.546, 11.85], [3.828, 8.836, 5.665], [1.74, 5.384, 10.79], [4.62, 3.964, 6.338], [3.286, 4.193, 16.498], [5.011, 5.425, 14.909], [10.469, 7.595, 9.48], [3.237, 8.404, 8.184], [6.767, 1.781, 17.518], [5.775, 6.561, 12.668], [3.346, 6.763, 13.382], [3.112, 2.952, 12.325], [7.57, 10.186, 7.482], [10.335, 6.469, 16.955], [2.565, 8.672, 6.709], [0.844, 6.832, 12.887], [9.697, 3.078, 6.64], [0.046, 2.8, 12.498], [7.021, 0.314, 11.426], [4.855, 6.707, 13.97], [2.15, 1.126, 6.109], [9.974, 0.565, 7.547], [9.91, 5.659, 6.516], [6.497, 2.114, 6.869], [3.248, 5.004, 10.068], [7.138, 0.727, 6.299], [8.137, 1.389, 10.818], [8.919, 4.444, 6.988], [8.658, 4.427, 8.607], [4.135, 9.626, 8.812], [7.333, 4.23, 9.555], [5.583, 9.164, 9.559], [0.418, 5.786, 11.653], [6.092, 4.233, 8.484], [3.886, 1.563, 12.457], [2.488, 2.455, 7.005], [8.942, 10.105, 8.365], [6.124, 3.7, 6.941], [1.508, 7.546, 6.226], [8.492, 1.073, 5.454], [7.192, 5.406, 10.681], [8.827, 0.418, 9.747], [9.874, 6.508, 10.62], [3.309, 4.565, 8.471], [6.03, 0.002, 5.353], [0.724, 1.404, 5.376], [3.715, 3.796, 11.084], [3.473, 2.619, 20.956], [5.223, 3.736, 21.237], [10.476, 5.146, 20.755], [5.216, 5.107, 22.706], [8.852, 6.405, 18.968], [7.057, 0.114, 18.65], [7.08, 5.308, 18.643], [6.976, 1.153, 22.347], [6.974, 10.396, 20.765], [8.848, 1.217, 18.78], [1.722, 10.357, 22.719], [5.331, 1.228, 16.088], [6.97, 7.87, 20.948], [1.57, 1.072, 18.398], [10.48, 9.013, 17.224], [6.576, 9.761, 16.859], [1.714, 7.8, 17.35], [3.311, 10.449, 18.683], [0.001, 5.139, 18.568], [3.938, 10.481, 13.556], [3.461, 5.147, 20.756], [8.608, 2.75, 17.335], [8.727, 3.735, 21.24], [8.72, 5.11, 22.707], [5.735, 0.129, 14.445], [3.84, 6.752, 17.57], [8.728, 10.357, 22.717], [5.224, 10.358, 22.72], [5.221, 8.988, 21.247], [3.368, 5.034, 18.522], [3.47, 10.395, 20.763], [1.678, 9.12, 19.132], [10.476, 2.62, 20.958], [3.467, 6.398, 22.341], [1.724, 3.737, 21.244], [10.436, 10.482, 18.599], [10.475, 10.397, 20.759], [10.469, 7.871, 20.951], [5.227, 2.3, 22.767], [1.716, 7.55, 22.771], [5.212, 9.442, 19.05], [3.33, 9.21, 17.088], [6.666, 7.129, 17.879], [3.475, 1.15, 22.347], [5.218, 7.945, 14.98], [8.914, 0.146, 14.248], [8.226, 7.483, 15.603], [1.726, 2.3, 22.774], [5.221, 7.547, 22.769], [0.104, 2.297, 14.072], [1.676, 6.337, 18.713], [6.968, 6.4, 22.336], [10.03, 1.222, 16.451], [6.966, 5.146, 20.751], [5.164, 8.185, 17.066], [8.721, 8.988, 21.243], [10.475, 1.149, 22.347], [4.124, 1.428, 17.715], [2.369, 9.086, 13.347], [8.812, 7.761, 17.478], [6.977, 2.621, 20.953], [8.717, 7.55, 22.768], [7.684, 4.612, 16.881], [1.759, 3.868, 19.044], [1.719, 8.988, 21.244], [3.469, 7.871, 20.957], [8.27, 6.405, 13.039], [5.238, 4.377, 19.016], [1.72, 5.108, 22.718], [8.725, 2.3, 22.774], [8.579, 9.218, 19.013], [10.469, 6.402, 22.341], [5.33, 2.972, 15.273], [8.691, 3.89, 19.122], [10.385, 3.825, 16.998], [2.965, 8.132, 10.975], [8.366, 2.687, 15.237], [1.547, 2.608, 11.972], [3.37, 0.95, 15.221], [1.798, 2.314, 16.498], [9.012, 5.352, 15.015], [7.436, 9.002, 14.044]]}, "structure_after_r2SCAN": {"cell_angstrom": [10.5, 10.5, 28.0], "elements": "O Si O O O Si Si Si Si O O Si O O O O Si O O O O O O Si O Si O O O O O Si O O O O Si O O Si O O Si O Si Si O O O Si Si Si Si O Si Si O Si O O O Si Si O O O O O O O O O O Hf O O O Hf Hf Hf O O O Hf O O O O Hf Hf Hf Hf O Hf Hf O O O O O Hf Hf O O O Hf Hf Hf O O O O O O O Hf O O O O O O O Hf O O Hf Hf Hf O O Hf O O O O Hf O O O O O O Hf O O O Pm O O O Pm Pm Pm", "tags": "1001110111111100000110001101011101111010101110000101000111010000011100012222111221212111111121221122212122212222111211122112121221112211221122121111111111", "positions_angstrom": [[4.957, 9.189, 12.19], [4.524, 10.298, 5.889], [1.972, 4.996, 6.435], [3.308, 10.206, 10.01], [3.94, 6.269, 10.295], [3.746, 4.019, 14.842], [3.104, 3.962, 7.005], [9.236, 1.169, 14.642], [6.112, 9.323, 11.042], [0.814, 8.441, 10.387], [7.17, 8.088, 11.422], [1.802, 7.439, 13.588], [2.82, 3.668, 13.545], [7.381, 2.7, 10.21], [4.598, 0.019, 7.527], [3.506, 0.895, 5.226], [0.924, 6.164, 6.9], [7.426, 4.479, 6.282], [9.435, 8.549, 8.599], [10.186, 4.255, 12.345], [9.155, 1.831, 11.828], [1.912, 10.171, 6.831], [0.801, 6.593, 8.47], [9.848, 1.529, 6.233], [1.623, 7.149, 15.125], [7.15, 6.444, 11.809], [3.828, 8.836, 5.665], [1.584, 5.176, 10.686], [4.62, 3.964, 6.338], [2.858, 3.974, 16.231], [4.457, 5.446, 14.81], [10.407, 7.54, 9.474], [3.237, 8.404, 8.184], [6.428, 1.38, 17.156], [5.772, 6.409, 12.716], [3.194, 6.766, 12.997], [2.916, 2.786, 12.124], [7.57, 10.186, 7.482], [9.976, 6.188, 16.588], [2.565, 8.672, 6.709], [0.667, 6.659, 12.734], [9.697, 3.078, 6.64], [-0.058, 2.62, 12.4], [6.863, 0.266, 11.362], [4.607, 6.64, 13.767], [2.15, 1.126, 6.109], [9.974, 0.565, 7.547], [9.91, 5.659, 6.516], [6.497, 2.114, 6.869], [3.137, 4.938, 10.054], [7.138, 0.727, 6.299], [8.005, 1.318, 10.787], [8.919, 4.444, 6.988], [8.658, 4.427, 8.607], [4.135, 9.626, 8.812], [7.322, 4.192, 9.527], [5.535, 9.065, 9.552], [0.269, 5.615, 11.53], [6.092, 4.233, 8.484], [3.738, 1.437, 12.374], [2.488, 2.455, 7.005], [8.942, 10.105, 8.365], [6.124, 3.7, 6.941], [1.508, 7.546, 6.226], [8.492, 1.073, 5.454], [7.074, 5.371, 10.606], [8.771, 0.368, 9.758], [9.757, 6.381, 10.496], [3.309, 4.565, 8.471], [6.03, 0.002, 5.353], [0.724, 1.404, 5.376], [3.604, 3.645, 10.955], [3.107, 2.28, 20.604], [4.857, 3.396, 20.886], [10.11, 4.807, 20.404], [4.85, 4.767, 22.355], [8.45, 6.083, 18.59], [6.786, -0.258, 18.302], [6.702, 4.933, 18.28], [6.61, 0.814, 21.995], [6.608, 10.057, 20.413], [8.497, 0.897, 18.449], [1.356, 10.017, 22.367], [4.844, 1.362, 15.871], [6.604, 7.531, 20.596], [1.199, 0.786, 18.136], [10.093, 8.696, 16.877], [6.742, 9.101, 16.645], [1.341, 7.524, 17.048], [2.928, 10.216, 18.336], [-0.387, 4.872, 18.215], [3.673, 10.351, 13.461], [3.095, 4.807, 20.404], [8.284, 2.418, 16.988], [8.361, 3.395, 20.889], [8.354, 4.77, 22.356], [5.388, -0.015, 14.562], [3.476, 6.549, 17.389], [8.362, 10.018, 22.365], [4.858, 10.018, 22.369], [4.855, 8.648, 20.896], [2.998, 4.773, 18.224], [3.104, 10.056, 20.412], [1.325, 8.825, 18.789], [10.11, 2.28, 20.606], [3.101, 6.058, 21.989], [1.358, 3.398, 20.892], [10.079, 10.167, 18.238], [10.109, 10.058, 20.408], [10.103, 7.532, 20.599], [4.861, 1.96, 22.415], [1.35, 7.211, 22.419], [4.883, 9.202, 18.615], [2.969, 8.997, 16.758], [6.216, 6.721, 17.591], [3.109, 0.811, 21.995], [4.884, 7.899, 14.766], [8.737, -0.184, 14.01], [7.804, 7.071, 15.283], [1.36, 1.96, 22.422], [4.855, 7.208, 22.417], [0.013, 2.034, 13.956], [1.281, 6.045, 18.402], [6.602, 6.061, 21.985], [9.774, 0.922, 16.21], [6.6, 4.806, 20.4], [4.808, 7.927, 16.838], [8.355, 8.648, 20.892], [10.109, 0.809, 21.996], [3.688, 1.321, 17.523], [2.127, 8.99, 13.174], [8.353, 7.49, 17.132], [6.611, 2.281, 20.602], [8.351, 7.21, 22.416], [7.313, 4.232, 16.527], [1.394, 3.559, 18.671], [1.353, 8.648, 20.892], [3.103, 7.531, 20.605], [8.3, 6.128, 12.847], [4.856, 4.032, 18.676], [1.354, 4.768, 22.366], [8.359, 1.961, 22.422], [8.304, 8.884, 18.768], [10.103, 6.062, 21.989], [4.994, 3.021, 14.935], [8.34, 3.551, 18.774], [10.02, 3.558, 16.65], [2.892, 8.129, 10.846], [8.141, 2.346, 14.899], [1.377, 2.365, 11.741], [2.964, 0.947, 14.997], [1.404, 2.132, 16.356], [8.754, 5.07, 14.791], [7.073, 8.869, 14.069]]}, "notes_on_the_results": {"known_limit": "Where our DFT code holds a lanthanide's 4f shell in the core, it uses pslibrary's PAW files with an added f projector. That projector was set by agreement with VASP, so a repeat in VASP isn't wholly independent. "}, "run_times": ["melt and quench of 2 cells with the learned potential PET-MAD, 64 runs (154 atoms): 2,827 to 5,290 s each on 4 vCPUs (AMD EPYC).", "r²SCAN relaxation in our DFT code, 128 runs (154 atoms): 116 to 854 s each on 16 vCPUs (AMD EPYC, Intel Xeon).", "HSE06 single point in our DFT code, 4 runs (154 atoms): 492 to 603 s each on 16 vCPUs (AMD EPYC)."]}